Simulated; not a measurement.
{"formula": "Rb3Ce2YSe6", "space_group": "C2/m", "property": "magnetic ground state among collinear orders", "method": {"name": "r²SCAN+rVV10", "program": "dft", "known_error": "On compounds of Ce, Yb and the actinides in our tests, it told rightly whether a magnet has a net moment or is an antiferromagnet in 29 of 41, and gave moments to 30 of 43 that have no magnetic order. Its competing phases and elements may have used any of our builds. Put on one zero, their energies agreed within 0.13 meV per atom in nine of ten, but about one magnetic run in fifty ended in another state."}, "notes": ["The moments are spins alone, and a site's is that within a sphere whose radius is about 0.4 of its atom's shortest bond.", "r²SCAN leaves the 4f electron of trivalent Ce at the Fermi level, which can make an insulator a metal. A partly filled 4f shell has several states in r²SCAN, and a calculation can end in one that is up to 0.1 eV per atom above the lowest.", "The moment on Ce is the spin alone, without the orbital moment, which opposes the spin and is usually larger."], "caution": "Some of these results are doubtful; see the notes after them.", "values": {"magnetic_order": "antiferromagnetic", "kind_of_order_is_decided_in_this_method": false, "net_moment_μB_per_formula_unit": 0.0, "site_moments_μB": {"Ce": [1.02, -1.02]}, "list_of_orders": [{"order": "the ground state's order (spins opposed in all of the Ce–Ce pairs at 4.33 Å and none at 8.27 Å)", "energy_meV_per_magnetic_atom": -0.5}, {"order": "spins opposed in all of the Ce–Ce pairs at 4.33 Å and all at 8.27 Å", "energy_meV_per_magnetic_atom": -0.5}, {"order": "spins opposed in 2/3 of the Ce–Ce pairs at 4.33 Å and all at 8.27 Å", "energy_meV_per_magnetic_atom": -0.1}, {"order": "spins opposed in 2/3 of the Ce–Ce pairs at 4.33 Å and none at 8.27 Å", "energy_meV_per_magnetic_atom": -0.1}, {"order": "parallel spins", "energy_meV_per_magnetic_atom": 0}]}, "structure": {"cell": {"a": 7.497, "b": 12.985, "c": 8.274, "beta": 107.59}, "sites": [["Rb", "2a", 0, 0, 0], ["Rb", "4g", 0, 0.3314, 0], ["Ce", "4h", 0, 0.1664, 0.5], ["Y", "2d", 0, 0.5, 0.5], ["Se", "4i", 0.2432, 0, 0.7017], ["Se", "8j", 0.229, 0.3378, 0.7009]], "relaxed_in": "r²SCAN+rVV10", "starting_structure": "a calculated one from the Alexandria database"}, "ground_state": {"method": "r²SCAN+rVV10", "program": "dft", "energy_above_hull_meV_per_atom": 3}, "notes_on_the_results": {"notes": ["By their coarse meshes of k-points, the list's energies can be several meV off.", "The lowest orders that were compared lie within 1 meV per magnetic atom of each other, so in this method the crystal would order only below about 10 K, if at all, unless other pairs of spins couple more strongly.", "The magnetic order is undecided, since the lowest states are too close to rank with confidence. One of them has a net moment of 2.0 μB per formula unit, and the values are for another. Spins are opposed in all of the Ce–Ce pairs at 4.33 Å. The spins form alternating (010) layers, 2.2 to 4.3 Å apart.", "This is the lowest state found from 13 collinear starts. The list's distances and energies, per Ce, are from rougher runs with fewer k-points, on the structure relaxed from parallel spins. With the full k-points, and relaxed only where that promised a gain, this state lies 0.5 meV per Ce below parallel spins. Relaxing this order promised next to no gain, so its structure is the one to which the parallel start relaxed. The gap depends on the order: in r²SCAN+rVV10 and on the same k-points, another state, with a net moment of 2.0 μB per formula unit, has a gap that is 0.10 eV narrower. The list leaves out further states, from −0.1 up.", "Beside the open 4f shell of trivalent Ce, the gap in r²SCAN+rVV10 usually opens at the 4f levels, and one of this size was typically a third of HSE06's in our tests."]}}